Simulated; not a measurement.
{"formula": "Nb3C2As", "space_group": "P6_3/mmc", "property": "optical response and colour of a metal", "method": {"name": "r²SCAN", "program": "dft", "known_error": "In our tests on 21 metals, its reflectance near 633 nm missed the measured one by 4 percentage points in the median, but by 19 to 28 in copper, TiN and AuAl₂, and in an earlier test by 38 in VN."}, "notes": ["The spectrum is that of independent particles, without local fields or spin–orbit coupling. The free electrons' damping isn't calculated, but taken as 0.1 eV. The transitions between bands are smeared by 0.1 eV, and their lifetimes, which would smooth peaks and dips, are left out.", "A reflectance is a flat surface's at normal incidence, and the colour is that of its mirror reflection in daylight. They and ε are means over polarisations. The film is free-standing and has that mean ε, and the sunlight is AM1.5G. The sphere is far smaller than the wavelength, and a value for a range is a mean over photon energy.", "The lowest plasmon is taken as the first energy at which ε₁ rises through zero with an ε₂ under 2, or under 5 if that zero is sharp. The strongest peak of energy loss can lie far higher. Over 8 eV ε₁ often grazes zero, so the plasmon can be many eV wide, and another zero could have counted. Its energy hasn't been tested against measurement."], "values": {"unscreened_plasma_energy_of_free_electrons_eV": 4.68, "least_unscreened_plasma_energy_over_polarisations_eV": 4.58, "polarisation_of_plasmon_and_onset": "none, as they are those of the mean ε", "lowest_plasmon_eV": 22.05, "interband_onset_eV": null, "reflectance_percent": {"450 nm": 55, "550 nm": 64, "633 nm": 65, "650 nm": 64}, "permittivity_at_633_nm": {"ε1": -8.2, "ε2": 29}, "interband_ε2": {"0.5 eV": 115, "0.75 eV": 72, "1 eV": 40, "1.25 eV": 28, "1.5 eV": 33, "2 eV": 28, "3 eV": 12, "5 eV": 9.4}, "plasmonic_quality_−ε1/ε2_at_633_nm": 0.28, "colour_CIELAB": {"L*": 84, "a*": -2, "b*": 8, "C*": 8}, "sunlight_absorbed_by_an_opaque_piece_percent": 35, "daylight_through_a_10_nm_film_percent": 19, "width_of_hyperbolic_range_eV": 0.0, "absorption_of_a_small_sphere_in_water_um2_per_um3": {"400 to 700 nm": 16, "700 to 1350 nm": 4.1}, "mean_interband_ε2_from_800_to_2500_nm": 52}, "structure": {"cell": {"a": 3.257, "c": 17.36}, "sites": [["Nb", "2a", 0, 0, 0], ["Nb", "4f", "1/3", "2/3", 0.1397], ["C", "4f", "1/3", "2/3", 0.5748], ["As", "2b", 0, 0, 0.25]], "relaxed_in": "r²SCAN", "starting_structure": "a calculated one from the Open Quantum Materials Database"}, "ground_state": {"method": "r²SCAN", "program": "dft", "energy_above_hull_meV_per_atom": 62, "magnetic_order": "none"}, "notes_on_the_results": {"notes": ["The free electrons' plasma energy is 4.68 eV (4.6 across c and 4.9 along c). The mean ε₁ first rises through zero at 3.85 eV, but with an ε₂ of 9.7 that is too damped to count as a plasmon. The lowest zero that is sharp, or has little loss, is the plasmon at 22.05 eV.", "The mean ε₂ of the transitions between bands is already over 1 at 0.3 eV, the lowest energy that is looked at, so no onset is given. A clear window, in which it stays under 1 just above the plasmon, is looked for only where the plasmon lies under 5 eV.", "The absorption of a small sphere of it in water has no strong, clear peak between 0.5 and 5 eV, but rises to 45 μm² per μm³ by 5 eV. The sphere's plasmon needs ε₁ near −3.5 and a small ε₂.", "From 5.98 eV to 6.26 eV, ε₁ is negative for one polarisation and positive for another, and that is the widest of several such stretches. But to count as hyperbolic it has to be larger in size than ε₂ in both, and no such range is 0.05 eV wide. Within that stretch it comes nearest at 6.09 eV, where ε is 0.63 + 10i across c and −0.69 + 11i along c."]}, "run_times": {"this_property": ["r²SCAN single point with independent-particle optics (12 atoms, 507 k-points, 146 bands, k·p interpolation between the k-points): 1.9 min on 4 vCPUs (Intel Xeon)."]}}